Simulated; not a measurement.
{"formula": "KLiPbCl6", "space_group": "P312", "property": "relaxed structure and formation energy", "method": {"name": "r²SCAN+rVV10", "program": "dft"}, "notes": ["A learned potential took the relaxation's first steps, and DFT finished it. No distortion of lower symmetry was looked for, except any that an order of spins or orbitals brings, so the crystal may be unstable against one.", "The values with spin–orbit coupling rest on a further run, with no atom moved. All the others leave it out. In our tests on four compounds of Pb, formation energies lay 0.12 eV per atom below measured enthalpies on average without the coupling, and 0.03 below with it.", "The hull is built from a list of measured and predicted phases of these elements, in the same method. Most of those were relaxed by a learned potential and then loosely by DFT, which in a few left the potential's cell as it was.", "Without spin–orbit coupling, which lowers free atoms of Tl, Pb, Bi and Po, the cohesive energy is too high.", "The formation energy is relative to bcc K, bcc Li, fcc Pb and Cl₂ molecules.", "Our list of phases has no other structure of this formula, so none was compared.", "The gap of a halide in r²SCAN+rVV10 is typically 25 to 35% too narrow, by our tests."], "values": {"formation_energy_eV_per_atom": -1.503, "energy_above_hull_meV_per_atom": 36, "cohesive_energy_eV_per_atom": 3.0, "band_gap_eV": 2.02, "gap_is_direct": false, "least_direct_gap_eV": 2.09, "density_g_per_cm3": 3.07, "volume_Å3_per_atom": 27.97, "magnetic_order": "none", "formation_energy_with_spin_orbit_eV_per_atom": -1.478, "band_gap_with_spin_orbit_eV": 2.04, "least_direct_gap_with_spin_orbit_eV": 2.08, "dimensions_of_bonding": 3, "is_polar": false, "nearest_neighbours_Å": {"Li–Cl": 2.55, "Pb–Cl": 2.55, "K–Cl": 3.08}, "neighbours": {"K": "6 Cl at 3.08 Å [KCl₆ octahedron, angles 86 to 94°]", "Li": "6 Cl at 2.55 Å [LiCl₆ octahedron, angles 84 to 97°]", "Pb": "6 Cl at 2.55 Å [PbCl₆ octahedron, angles 84 to 97°]", "Cl": "1 Li at 2.55 Å, 1 Pb at 2.55 Å and 1 K at 3.08 Å"}, "shortest_distances_of_other_pairs_Å": {"Li–Pb": 3.8}, "lowest_mixture_of_other_formulas": [{"formula": "K2PbCl6", "space_group": "P2_1/c", "share_of_atoms": 0.5, "formation_energy_eV_per_atom": -1.598, "structure_is_from": "the Materials Project"}, {"formula": "LiCl", "space_group": "Fm-3m", "share_of_atoms": 0.222, "formation_energy_eV_per_atom": -2.126, "structure_is_from": "the Materials Project"}, {"formula": "PbCl2", "space_group": "Pnma", "share_of_atoms": 0.167, "formation_energy_eV_per_atom": -1.464, "structure_is_from": "the Materials Project"}, {"formula": "Cl2", "space_group": "Cmce", "share_of_atoms": 0.111, "formation_energy_eV_per_atom": -0.207, "structure_is_from": "the Materials Project"}], "energy_above_that_mixture_meV_per_atom": 36}, "structure": {"cell": {"a": 6.576, "c": 6.724}, "sites": [["K", "1a", 0, 0, 0], ["Li", "1d", "1/3", "2/3", 0.5], ["Pb", "1f", "2/3", "1/3", 0.5], ["Cl", "6l", 0.3693, -0.0001, 0.7175]], "relaxed_in": "r²SCAN+rVV10", "before_relaxation": {"source": "a calculated one from the Alexandria database", "space_group": "P312", "cell": {"a": 6.716, "c": 6.98}, "sites": [["K", "1a", 0, 0, 0], ["Li", "1d", "1/3", "2/3", 0.5], ["Pb", "1f", "2/3", "1/3", 0.5], ["Cl", "6l", 0.3724, 0.0016, 0.7121]]}}, "notes_on_the_results": {"notes": ["Through its 6 Cl, Li shares edges with 3 Pb. Through its 6 Cl, Pb shares edges with 3 Li. That count leaves out K.", "No moments survive from a start with parallel spins.", "The band gap is indirect, from M to Γ. The least direct gap lies at Γ."], "on_the_method": {"known_error": "On compounds with a large volume per atom in our tests, it missed measured formation enthalpies by 0.06 eV per atom and volumes by 1.7% on average. Its competing phases and elements may have used any of our builds. Put on one zero, their energies agreed within 0.13 meV per atom in nine of ten, but about one magnetic run in fifty ended in another state."}}, "run_times": {"relaxation_and_ground_state": ["The learned potential PET-MAD, first guess at the structure, which DFT may not use (9 atoms): 15 s on 4 vCPUs (AMD EPYC).", "r²SCAN+rVV10 single point, 3 runs (9 atoms): from 8 s (3×3×3 k-mesh) to 22 s (192 k-points) on 4 vCPUs (Intel Xeon), summing to 52 s.", "r²SCAN+rVV10 relaxation (9 atoms, 4×4×4 k-mesh, 6 steps): 26 s on 4 vCPUs (Intel Xeon).", "r²SCAN+rVV10 single point with band energies, 3 runs (9 atoms, 4×4×4 k-mesh): from 13 s (bands at 12 k-points) to 18 s (bands at 54 k-points) on 4 vCPUs (Intel Xeon), summing to 48 s.", "r²SCAN+rVV10+SOC single point with band energies (9 atoms, 3×3×3 k-mesh, bands at 10 k-points): 13 s on 16 vCPUs (Intel Xeon).", "Together these used 13 vCPU-minutes."]}}